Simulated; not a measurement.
{"formula": "Mn2V2O7", "space_group": "P-1", "property": "refractive index and optical absorption", "method": {"name": "r²SCAN+U by independent particles, moved to HSE06's gap, without excitons, local fields, phonons or spin–orbit coupling", "program": "dft", "known_error": "We have no test on magnets, and in our tests on 54 other crystals with direct gaps over 1.2 eV, it missed the refractive index measured below the gap by 3% on average."}, "notes": ["In a magnet one shift for all transitions is crude, and those within an ion's own shell, which colour many such crystals, are missing.", "The onsets share the error of HSE06's gap. In our tests on 44 magnetic insulators of 3d metals, HSE06 missed the measured gap, mostly an edge of absorption, by 0.7 eV on average, and was usually too wide.", "Coordinates of k are in the reciprocal axes of the conventional cell.", "The remaining notes are on the crystal's structure and ground state.", "In our tests on oxides of divalent Mn or Ni, the gap in r²SCAN with a U was mostly too narrow, by up to 1.8 eV.", "r²SCAN+U can choose the wrong magnetic order, or give one to a crystal that really has none."], "caution": "The crystal's structure or ground state is in some doubt; see the notes after the results.", "structure": {"cell": {"a": 6.876, "b": 7.95, "c": 10.893, "alpha": 86.99, "beta": 71.82, "gamma": 83.56}, "sites": [["Mn", "2i", 0.0826, 0.1377, 0.0796], ["Mn", "2i", 0.1032, 0.1142, 0.5839], ["Mn", "2i", 0.4037, 0.4064, 0.4052], ["Mn", "2i", 0.4153, 0.4075, 0.9013], ["V", "2i", 0.0552, 0.5997, 0.149], ["V", "2i", 0.0744, 0.7134, 0.6379], ["V", "2i", 0.4318, 0.8326, 0.3686], ["V", "2i", 0.4342, 0.8479, 0.8709], ["O", "2i", 0.0053, 0.3913, 0.2052], ["O", "2i", 0.0274, 0.72, 0.2732], ["O", "2i", 0.0592, 0.9039, 0.7141], ["O", "2i", 0.1198, 0.33, 0.9304], ["O", "2i", 0.1217, 0.3062, 0.4228], ["O", "2i", 0.181, 0.8902, 0.465], ["O", "2i", 0.1883, 0.9136, 0.963], ["O", "2i", 0.3008, 0.591, 0.5617], ["O", "2i", 0.3077, 0.5816, 0.0536], ["O", "2i", 0.3961, 0.1812, 0.0433], ["O", "2i", 0.4025, 0.1815, 0.5429], ["O", "2i", 0.4464, 0.6706, 0.7883], ["O", "2i", 0.4535, 0.647, 0.2935], ["O", "2i", 0.4888, 0.9893, 0.2482]], "relaxed_in": "r²SCAN+U (U = 1.7 eV on Mn and 1 eV on V)", "starting_structure": "a calculated one from the Materials Project"}, "values": {"refractive_index_at_long_wavelengths": 2.27, "electronic_permittivity": 5.15, "refractive_index_at_589_nm": 2.58, "refractive_index_at_589_nm_by_polarisation": {"at 52° from b": 2.37, "at 33° from c": 2.62, "at 38° from a": 2.72}, "birefringence_at_long_wavelengths": 0.19, "birefringence_at_589_nm": 0.349, "abbe_number": null, "onset_of_direct_absorption_at_1_per_μm_eV": 2.23, "onset_above_band_gap_eV": 0.06, "onset_of_direct_absorption_at_10_per_μm_eV": 2.46, "direct_absorption_at_589_nm_per_μm": 0, "efficiency_of_an_ideal_solar_cell_0.5_μm_thick_by_direct_absorption_percent": 17.1}, "ground_state": {"method": "r²SCAN+U", "program": "dft", "energy_above_hull_meV_per_atom": 0, "magnetic_order": "ferromagnetic", "kind_of_order_is_decided_in_this_method": false}, "notes_on_the_results": {"notes": ["Every transition is moved up by 0.91 eV, which makes the least direct gap 2.23 eV, as in HSE06. The band gap in HSE06 is 2.17 eV, and without phonons nothing is absorbed between the two.", "The transition across r²SCAN+U's least direct gap, at a point near k = (0.39, 0.11, −0.17), is weak: its Kane energy 2|p|²/m is 0.13 eV, as a mean over polarisations. The first transition at that point whose mean Kane energy is 1 eV or more lies 2.58 eV higher.", "The polarisations' onsets lie close together: their spread, from where one reaches 1 per μm to where all do, is 0.08 eV.", "Up to 9 eV, the mean ε₂, smoothed, has peaks of 3.2 at 2.9 eV, 4.9 at 5.8 eV and 4.6 at 8.3 eV.", "The mean index rises by 0.2340 from 656 to 486 nm, for an Abbe number of 6.7, which doesn't count, since the crystal absorbs at or near those wavelengths.", "Sunlight (AM1.5G) offers 11.2 mA/cm² above the band gap of 2.17 eV, of which a film 500 nm thick on a mirror, with no reflection at its front, absorbs 10.0 by direct transitions. With only the radiative loss of a perfect absorber with that gap, a film's efficiency would be 17.1%.", "The remaining notes are on the crystal's structure and ground state.", "The magnetic order is undecided, since the lowest states are too close to rank with confidence.", "The gap depends on the order: in r²SCAN+U and on the same k-points, another state, with opposed spins and no net moment, has a gap that is 0.23 eV wider."]}, "run_times": {"this_property": ["HSE06 single point with band energies (44 atoms, 18 k-points, bands at 10 k-points, spin-polarised): 3.6 min on 32 vCPUs (AMD EPYC).", "r²SCAN+U single point with independent-particle optics, 2 runs (44 atoms, 90 k-points, spin-polarised): 4.6 min (1 k-point for the optics, 135 empty bands) and 66 min (204 empty bands) on 16 vCPUs (AMD EPYC).", "Together these used 21 vCPU-hours."]}}